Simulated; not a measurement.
{"formula": "Tl3BO3", "space_group": "P6_3/m", "property": "lattice thermal conductivity", "of": {"temperature_K": 600}, "method": {"name": "the phonons' Boltzmann equation with three-phonon, four-phonon and isotope scattering, and wave-like tunnelling between branches, on forces from r²SCAN", "program": "The DFT code, phono3py 4.13 and FourPhonon 1.3, with our own scripts for the force constants", "known_error": "In our tests near 300 K, some in PBEsol, crystals that were too anharmonic for this method or had imaginary modes came out at 0.3 to 4 times the measured value."}, "notes": ["Wavevectors q are in the reciprocal axes of the conventional cell.", "The vibrations are calculated without spin–orbit coupling, which can shift them with such heavy atoms.", "The remaining notes are on the crystal's structure and ground state.", "The gap in r²SCAN is typically 20 to 30% too narrow, by our tests."], "caution": "Some of these results are doubtful; see the notes after them.", "structure": {"cell": {"a": 9.317, "c": 3.737}, "sites": [["Tl", "6h", 0.3567, 0.0588, 0.25], ["B", "2c", "1/3", "2/3", 0.25], ["O", "6h", 0.1621, 0.5906, 0.25]], "relaxed_in": "r²SCAN", "starting_structure": "a measured one from the Crystallography Open Database"}, "values": {"conductivity_W_per_m_K": null}, "ground_state": {"method": "r²SCAN", "program": "dft", "energy_above_hull_meV_per_atom": 0, "magnetic_order": "none"}, "notes_on_the_results": {"notes": ["The conductivity isn't settled, since at 600 K the calculated widths of its phonons are on average 19.8% of their frequencies, counting none as over 100%, and we trust this perturbation theory only up to 8%. Without four-phonon scattering, whose calculated rates are unsure once they are so high, the mean width would be 8.7%. The fitted force constants give no imaginary phonon.", "The solution itself came to 0.51 W/(m K), as a mean over directions. That and the figures below may be far off, and count as no values. In our tests, crystals that were too anharmonic mostly came out at 0.4 to 0.9 times their measured conductivities, but CuI at 4 times. The force constants were fitted to the forces in 86 randomly displaced supercells, with Born charges found by perturbation theory with r²SCAN.", "By direction, the solution came to 0.53 W/(m K) in the plane of a and b, and 0.47 along c.", "The heat capacity is 1.88 MJ/(m³ K). In displacements as large as classical thermal motion's, the cubic forces are 25% of the harmonic ones. The strongest bonds set that figure, which says little of a loosely held atom. Over all the modes, most of which carry little heat, the phonons' widths are on average 19.8% of their frequencies, and would be 8.7% without four-phonon scattering. Four-phonon collisions make 42% of the scattering of those that carry the heat.", "Half of the heat is carried by phonons below 29 cm⁻¹, and nine tenths below 146, in a spectrum that reaches 1234 and whose widest gap runs from 273 to 561. Half is carried by free paths of over 2.2 nm, in modes that hold 2.7% of the heat capacity. Half is carried by phonons that are faster than 1.0 km/s, and half by those that live longer than 2.2 ps. These medians follow whichever modes still carry the heat, so more scattering can raise them.", "By frequency, in steps of 25 cm⁻¹ from zero, the shares of the heat are 42, 32, 13, 2, 0, 1, 3, 1 and 1%, with 5% above 225. By branch, counted from the lowest at each wavevector, the first 6 carry 21, 16, 20, 6, 3 and 3%, and the other 36 together 31%.", "These are the 8 modes with the largest shares of the heat on this mesh of 735 wavevectors, each with its number of equivalent wavevectors, its frequency, speed and lifetime, and their joint share: branch 3 at q = (1/7, 0, 0), ×6, 15 cm⁻¹, 2.4 km/s, 10 ps, 5.2%; branch 3 at q = (1/7, 0, 1/15), ×12, 19 cm⁻¹, 2.1 km/s, 5.3 ps, 3.8%; branch 1 at q = (1/7, 0, 1/15), ×12, 10 cm⁻¹, 1.2 km/s, 17 ps, 3.6%; branch 1 at q = (1/7, 0, 0), ×6, 7 cm⁻¹, 1.2 km/s, 26 ps, 3.1%; branch 3 at q = (0, 0, 1/15), ×2, 12 cm⁻¹, 2.0 km/s, 21 ps, 2.9%; branch 1 at q = (1/7, 0, 2/15), ×12, 14 cm⁻¹, 1.1 km/s, 9.4 ps, 1.3%; branch 2 at q = (1/7, 0, 0), ×6, 9 cm⁻¹, 1.2 km/s, 9.9 ps, 1.2%; branch 1 at q = (1/7, 0, 1/5), ×12, 21 cm⁻¹, 1.1 km/s, 6.7 ps, 1.0%. The modes nearest Γ also stand for the longer waves that the mesh misses, so their shares, and those of the lowest frequencies, depend on the mesh. The four-phonon rates are sampled at random, so the lifetime and share of a mode that is scattered mostly that way can be far off.", "It would be 47% higher without four-phonon scattering, the same with one isotope of each element, and 1% lower by relaxation times, which treat every collision as resisting the flow. Tunnelling between modes gives 54% of it, or 0.28 W/(m K), which is left out of the shares of the heat above. Our own correction for the longest sound waves, which phono3py's mesh samples poorly, gives 4% of the conductivity. In grains of 100 nm, whose walls scatter every phonon, it is 0.50 W/(m K), or 98% as much. That includes 0.28 W/(m K) of tunnelling, which was calculated again with the walls' scattering added to the modes' widths. Of the heat in those grains, tunnelling aside, half is carried below 31 cm⁻¹ and nine tenths below 155, and the lowest three branches carry 54%. With tunnelling, the conductivity within such a grain is 0.52 W/(m K) along a, 0.52 along b and 0.45 along c. Tunnelling isn't calculated again for the mean values without four-phonon scattering and with one isotope of each element, but is held at 0.28 W/(m K).", "By the fitted force constants, the lowest optical mode at Γ is 22 cm⁻¹, moving the atoms mostly perpendicular to c, with 94% of its kinetic energy on Tl; and the lowest mode of the waves that double the cell, at M, is 14 cm⁻¹, moving the atoms mostly perpendicular to c, with 92% of its kinetic energy on Tl. Under 40 cm⁻¹ the fit can be off by tens of cm⁻¹, and can hide a weak instability. A mode can be low because its atoms are heavy, so these shares needn't show which atom is held most loosely.", "At 600 K its phonons are strongly damped. Heat then also shifts their frequencies, which is left out, and can change the value by a third or more. The widths and the four-phonon share may be too high, and the conductivity too low, since the crystal has stiff bonds, with phonons up to 1234 cm⁻¹, and where such bonds swing, as in a molecular ion, this method can overstate four-phonon scattering.", "A separate calculation of its harmonic spectrum, by frozen waves, found no imaginary mode at its own wavevectors."]}, "run_times": {"this_property": ["Drawing of randomly displaced supercells: 2 s on 4 vCPUs (AMD EPYC).", "r²SCAN single point, 90 runs: from 8 s (42 atoms, 2×2×2 k-mesh) to 38 s (70 atoms, 18 k-points) on 16 vCPUs (AMD EPYC), summing to 21 min.", "r²SCAN DFPT permittivity and Born charges with their ground state (14 atoms, 63 k-points, further k-points of its own for the field's response): 1.8 min on 4 vCPUs (Intel Xeon 6975P-C).", "phono3py and FourPhonon, phonon Boltzmann transport with three-phonon scattering and randomly sampled four-phonon processes, after a fit of force constants to given forces (14 atoms, 735 three-phonon q-points): 7.5 min on 16 vCPUs (Intel Xeon).", "Together these used 7.8 vCPU-hours."]}}